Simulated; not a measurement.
{"formula": "LaY2Mg9", "space_group": "R-3m", "property": "Bader charges", "method": {"name": "r²SCAN, with Bader's analysis of the density", "program": "our DFT code", "known_error": "In our tests on over 100 crystals, our DFT code's and VASP's mean charges of an element differed by 0.01 e in the median, and by about 0.3 e at most, in perchlorates, where our DFT code's match a calculation with all the electrons."}, "notes": ["A Bader charge is not an oxidation state: in a salt it's usually smaller, and in an alloy it also counts how the atoms share the space.", "Our own script averages the atoms' charges, and gives any maximum of the density on a bond between two like atoms of a non-metal or metalloid to those atoms.", "Electrons between the atoms, as in an electride, count as an atom's unless the density has a maximum there."], "caution": "Some of these results are doubtful; see the notes after them.", "values": {"mean_charges_e": {"La": 1.11, "Y": 1.18, "Mg": null}, "mean_basin_volumes_Å3": {"La": 30.9, "Y": 23.7, "Mg": 24.6}, "electrons_outside_the_atoms_per_formula_unit": null}, "structure": {"cell": {"a": 6.07, "c": 29.497}, "sites": [["La", "3a", 0, 0, 0], ["Y", "6c", 0, 0, 0.1441], ["Mg", "3b", 0, 0, 0.5], ["Mg", "6c", 0, 0, 0.3341], ["Mg", "18h", 0.1642, 0.8358, 0.2487]], "relaxed_in": "r²SCAN", "starting_structure": "a calculated one from the Alexandria database"}, "ground_state": {"method": "r²SCAN", "program": "our DFT code", "energy_above_hull_meV_per_atom": 17, "magnetic_order": "antiferromagnetic", "kind_of_order_is_decided_in_this_method": false}, "notes_on_the_results": {"notes": ["The density has maxima away from the nuclei, whose 1.45 electrons per formula unit belong to no atom.", "Some are so faint that a small change of the density could remove them. Mg has −0.23 e with them and about −0.39 without, so its charge is not settled.", "The basins leave out 5% of the cell, where the density is under 0.001 electrons per bohr³ or belongs to no atom.", "The remaining notes are on the crystal's structure and ground state.", "The magnetic order is undecided, since the lowest states are too close to rank with confidence. DFT often gives a metal weak moments that the real one lacks, so this one's may not be real."]}, "run_times": {"this_property": ["Our DFT code, r²SCAN single point with Bader charges (24 atoms, 128 k-points, spin-polarised): 1.7 min on 16 vCPUs (AMD EPYC)."]}}